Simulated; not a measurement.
{"formula": "BaSr3In2", "space_group": "Pmc2_1", "property": "orbital make-up of the electronic states", "method": {"name": "r²SCAN, with Löwdin's projections of the states", "program": "our DFT code", "known_error": "In our tests on 61 crystals, our DFT code and VASP agreed within 0.05 eV on a centre and 1 point on a share nine times in ten, but another choice of orbitals often changes a share by 10 to 60% of itself, and typically moves a centre by 0.1 eV, or by 0.3 for an early metal's d and 0.7 for a metal's p."}, "notes": ["Our DFT code projects the states on free atoms' orbitals, made orthogonal by Löwdin's method, and our own script averages over energy, so counts and shares are approximate.", "A shell's centre is the mean energy of the middle 80% of its filled states, over all its element's atoms, and its marks are the means around their 10% and 90% points. Its count includes its share of the bonds, so a formally empty shell has one too.", "Energies are from the Fermi level, and states are counted down to −17 eV. A shell may have gaps between its marks, so its centre is a mean and needn't be a level. Weight in a distant band can pull a mark far out, and the centre too.", "Densities of states are of both spins, and are converged to about 5%, except beside narrow peaks and in dips. Those at the Fermi level are averaged over about 0.1 eV, so beside a steep edge they take in its tail.", "The rest of the states lies in shells that aren't named, such as most elements' outer s, or in no orbital, as between the atoms. Most metals' empty p shells aren't projected on, so their neighbours' counts and shares take in part of that weight.", "The empty d shells of Ba and Sr are projected on for the shares, and not for the counts.", "The d shells of Ba and Sr are wide enough to take in part of the neighbours' states, so their weight at the Fermi level can be too high.", "These states are calculated without spin–orbit coupling, which would split Ba 5p and In 5p."], "caution": "The crystal's structure or ground state is in some doubt; see the notes after the results.", "structure": {"cell": {"a": 5.705, "b": 10.61, "c": 8.147}, "sites": [["Ba", "2a", 0, 0.0629, 0], ["Sr", "2a", 0, 0.3222, 0.368], ["Sr", "2b", 0.5, 0.1828, 0.6868], ["Sr", "2b", 0.5, 0.4387, 0.053], ["In", "2a", 0, 0.3648, 0.7827], ["In", "2b", 0.5, 0.1431, 0.2683]], "relaxed_in": "r²SCAN", "starting_structure": "a calculated one from the Alexandria database"}, "values": {"filled_shells": {"Ba 5p": {"electrons_per_atom": 6.0, "centre_eV": -14.18, "lower_mark_eV": -14.4, "upper_mark_eV": -14.0}, "In 5s": {"electrons_per_atom": 1.7, "centre_eV": -4.96, "lower_mark_eV": -5.4, "upper_mark_eV": -3.7}, "In 5p": {"electrons_per_atom": 3.5, "centre_eV": -0.78, "lower_mark_eV": -1.8, "upper_mark_eV": -0.2}}, "states_at_the_fermi_level_per_eV_per_atom": 0.57, "mean_states_per_eV_per_atom_in_ranges_from_the_fermi_level": {"−1.5 to 0 eV": 0.84, "−0.3 to 0 eV": 1.1, "0 to 0.3 eV": 0.7, "0 to 1.5 eV": 0.71}, "shares_at_the_fermi_level_percent": {"In 5p": 53, "Sr 4d": 29, "Ba 5d": 11, "In 5s": 1, "the rest": 6}, "states_at_the_fermi_level_per_eV_per_atom_of_its_element": {"Ba 5d": 0.38, "Sr 4d": 0.33, "In 5s": 0.01, "In 5p": 0.91}}, "ground_state": {"method": "r²SCAN", "program": "our DFT code", "energy_above_hull_meV_per_atom": 10, "magnetic_order": "antiferromagnetic"}, "notes_on_the_results": {"notes": ["Within 1.5 eV of the Fermi level the density of states, per eV and atom and averaged over about 0.1 eV, is highest (1.38) at +1.40 eV. Within 1.5 eV of the Fermi level it is lowest (0.17) at +0.60 eV.", "The remaining notes are on the crystal's structure and ground state.", "Only some starts reach its moments, and DFT often gives such a metal moments that the real one lacks, so this one's may not be real."]}, "run_times": {"this_property": ["Our DFT code, r²SCAN single point with density of states, 4 runs (24 atoms, 90 k-points, 384-point k-mesh for the density of states, spin-polarised): 9.2 to 15 min each on 16 vCPUs (AMD EPYC), summing to 50 min.", "Of these, the runs added for the analysis of the shells (methods run: r²SCAN) used 6.6 vCPU-hours.", "Of these, the runs added for the analysis of the Fermi level (methods run: r²SCAN) used 6.6 vCPU-hours.", "A calculation may also rest on runs that weren't added for it."]}}